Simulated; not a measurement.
{"material": "amorphous Al₀.₉P₀.₁O₁.₆ on Ge", "family": "amorphous insulators on silicon, germanium and other cubic channels", "design": {"channel": "Ge", "host": "Al", "guest": "P", "share": 0.1, "nitrogen": 0}, "what": "one periodic stack of amorphous Al₀.₉P₀.₁O₁.₆ and Ge(001), with two interfaces", "formula": "Al52Ge88O109P6", "method": "A stack is periodic, with two abrupt interfaces on Ge(001), and has no native oxide, interlayer, hydrogen or fixed charge. The insulator has just enough extra anions to take the electrons of the faces' cut bonds. The insulator was melted and quenched between the faces by the learned potential PET-MAD, with every mass set to 25 u, under restraints that keep the channel whole, its back bonds free of anions, the anions apart and the film unpolarised. Then r²SCAN relaxed it for up to about eight steps at one k-point, with the channel's inner planes held, and lined up the two sides by the potentials at their atoms. The insulator's edges are medians over 6 cells of the glass alone, which PET-MAD quenched and r²SCAN relaxed. They are from PBE0 with 1/ε∞ of exact exchange, in one snapshot of PET-MAD's zero-point and 300 K vibrations. The channel's edges are HSE06's at r²SCAN's lattice, with the valence edge raised as spin–orbit coupling raises r²SCAN's. The code is our DFT code, but for the channel's lattice and spin–orbit shift and the glass's ε∞, which are VASP's.", "check_against_measurements": {"summary": "This method failed its check, against internal photoemission from one group on 12 channels and photoemission from seven groups on silicon. Between channels, a change in the insulator's conduction edge over the channel's valence edge was 0.68 eV off (root mean square), where 0.5 was allowed and predicting no change gives 0.70. A change of insulator was 0.69 eV off for electrons, against 0.64, and 0.87 for holes, against 0.92. Without silica, both were about twice as far off as predicting no change. Against internal photoemission, the conduction edges of insulators other than silica lay 0.5 eV too low on silicon, on average, and 0.5 eV too high on germanium. Barriers for holes were 0.7 eV too high on average, and Al₂O₃'s and HfO₂'s on silicon 0.9 to 2.3 eV too high. Nine of the alloy channels weren't compared, SiGe among them. The channel's gap, which the barrier for electrons subtracts, is unchecked, as are the density, the permittivity and the bonds.", "properties": {}}, "caveats": ["The potential feels no long-range field, and it sets where the ions near the interface end up, and so the interface's dipole. Melting eight pairs again in r²SCAN moved their mean barriers by up to 0.7 eV, and the standard errors leave that out.", "A stack has a gap if r²SCAN gives it over 0.3 eV at its one k-point. The others are averaged in, and the mean is unsound if they are the majority.", "By our own rule, a cell is partly crystallised if its cations' strongest Bragg peak is over half a perfect crystal's. Glassy ones have 0.15 to 0.4 of it, and some lie between.", "The hybrid's gaps of these glasses can miss those of real films by about 2 eV either way. Silica's is 9.9 eV against a measured 8.9 (Afanas'ev and Stesmans, 2000)."], "against_photoemission": "This very pair wasn't compared. In the check's Al₂O₃ on Ge, the insulator's conduction edge over the channel's valence edge is 0.58 eV above one group's measured value, and the barrier for holes is 0.48 eV above what follows from that group's gap of the insulator. This design may miss by another amount.", "this_stack": {"electron_barrier_ev": 2.217, "hole_barrier_ev": 4.746, "r2scan_gap_at_one_k_point_ev": 0.56}, "mean_of_all_stacks": {"electron_barrier_ev": 2.834, "hole_barrier_ev": 4.129, "percent_with_a_gap": 90.0}, "partly_crystallised": false, "strongest_bragg_peak_of_the_cations": 0.17, "mean_atom_of_the_channel_faces": {"bonds_to_insulator_anions": 2.125, "bonds_to_insulator_cations": 0.062, "bonds_along_the_face": 0.0, "share_with_under_four_bonds": 0.0}, "largest_force_left_ev_angstrom": 0.066, "quench_ps": 13.8, "structure_from_learned_potential": {"lattice_angstrom": [[11.361, 0.0, 0.0], [0.0, 11.361, 0.0], [0.0, 0.0, 32.679]], "sites_fractional": [["Ge", 0.9865, 0.9631, 0.4381], ["Ge", 0.2719, 0.2702, 0.4351], ["Ge", 0.9731, 0.4689, 0.443], ["Ge", 0.2616, 0.7556, 0.4288], ["Ge", 0.4759, 0.9711, 0.435], ["Ge", 0.7673, 0.2523, 0.4353], ["Ge", 0.4798, 0.4774, 0.4375], ["Ge", 0.7855, 0.7441, 0.443], ["Ge", 0.1224, 0.3773, 0.3942], ["Ge", 0.3728, 0.1193, 0.3924], ["Ge", 0.1189, 0.867, 0.3892], ["Ge", 0.3838, 0.6201, 0.3902], ["Ge", 0.6254, 0.3686, 0.394], ["Ge", 0.8798, 0.1125, 0.394], ["Ge", 0.6324, 0.8604, 0.3972], ["Ge", 0.8771, 0.6073, 0.391], ["Ge", 0.0008, 0.2461, 0.3502], ["Ge", 0.2449, 0.9985, 0.3484], ["Ge", 0.9938, 0.7423, 0.3475], ["Ge", 0.2478, 0.4998, 0.349], ["Ge", 0.499, 0.2472, 0.3495], ["Ge", 0.7466, 0.9957, 0.3506], ["Ge", 0.5061, 0.75, 0.3487], ["Ge", 0.7422, 0.4962, 0.3483], ["Ge", 0.125, 0.125, 0.3042], ["Ge", 0.375, 0.375, 0.3042], ["Ge", 0.125, 0.625, 0.3042], ["Ge", 0.375, 0.875, 0.3042], ["Ge", 0.625, 0.125, 0.3042], ["Ge", 0.875, 0.375, 0.3042], ["Ge", 0.625, 0.625, 0.3042], ["Ge", 0.875, 0.875, 0.3042], ["Ge", 0.0, 0.0, 0.2607], ["Ge", 0.25, 0.25, 0.2607], ["Ge", 0.0, 0.5, 0.2607], ["Ge", 0.25, 0.75, 0.2607], ["Ge", 0.5, 0.0, 0.2607], ["Ge", 0.75, 0.25, 0.2607], ["Ge", 0.5, 0.5, 0.2607], ["Ge", 0.75, 0.75, 0.2607], ["Ge", 0.125, 0.375, 0.2173], ["Ge", 0.375, 0.125, 0.2173], ["Ge", 0.125, 0.875, 0.2173], ["Ge", 0.375, 0.625, 0.2173], ["Ge", 0.625, 0.375, 0.2173], ["Ge", 0.875, 0.125, 0.2173], ["Ge", 0.625, 0.875, 0.2173], ["Ge", 0.875, 0.625, 0.2173], ["Ge", 0.0, 0.25, 0.1738], ["Ge", 0.25, 0.0, 0.1738], ["Ge", 0.0, 0.75, 0.1738], ["Ge", 0.25, 0.5, 0.1738], ["Ge", 0.5, 0.25, 0.1738], ["Ge", 0.75, 0.0, 0.1738], ["Ge", 0.5, 0.75, 0.1738], ["Ge", 0.75, 0.5, 0.1738], ["Ge", 0.125, 0.125, 0.1304], ["Ge", 0.375, 0.375, 0.1304], ["Ge", 0.125, 0.625, 0.1304], ["Ge", 0.375, 0.875, 0.1304], ["Ge", 0.625, 0.125, 0.1304], ["Ge", 0.875, 0.375, 0.1304], ["Ge", 0.625, 0.625, 0.1304], ["Ge", 0.875, 0.875, 0.1304], ["Ge", 0.0017, 0.0091, 0.0841], ["Ge", 0.2504, 0.2538, 0.0849], ["Ge", 0.0029, 0.5036, 0.0888], ["Ge", 0.2507, 0.754, 0.0851], ["Ge", 0.5034, 0.0029, 0.0862], ["Ge", 0.7572, 0.2423, 0.0864], ["Ge", 0.4955, 0.5092, 0.0887], ["Ge", 0.7506, 0.7495, 0.0869], ["Ge", 0.1241, 0.3895, 0.043], ["Ge", 0.4, 0.1494, 0.043], ["Ge", 0.1443, 0.8986, 0.0423], ["Ge", 0.3904, 0.6447, 0.0413], ["Ge", 0.6364, 0.3872, 0.0536], ["Ge", 0.8854, 0.1372, 0.035], ["Ge", 0.6232, 0.8708, 0.0439], ["Ge", 0.8968, 0.6395, 0.0463], ["Ge", 0.9848, 0.3089, 0.9908], ["Ge", 0.2864, 0.0255, 0.9991], ["Ge", 0.0056, 0.7827, 0.0024], ["Ge", 0.277, 0.4968, 0.0026], ["Ge", 0.5101, 0.3076, 0.0014], ["Ge", 0.7746, 0.9709, 0.003], ["Ge", 0.4693, 0.7988, 0.9899], ["Ge", 0.7674, 0.5033, 0.0131], ["P", 0.4676, 0.4205, 0.7057], ["O", 0.2002, 0.9133, 0.8186], ["O", 0.6716, 0.1613, 0.7011], ["O", 0.499, 0.554, 0.9207], ["Al", 0.2021, 0.7792, 0.9329], ["O", 0.3476, 0.8759, 0.4541], ["O", 0.7125, 0.5718, 0.8417], ["O", 0.7091, 0.2897, 0.5936], ["Al", 0.1042, 0.2275, 0.5969], ["O", 0.7986, 0.4804, 0.633], ["O", 0.1496, 0.3704, 0.5715], ["O", 0.658, 0.8097, 0.5776], ["P", 0.7985, 0.199, 0.7118], ["Al", 0.8223, 0.6117, 0.8792], ["O", 0.0132, 0.8171, 0.7791], ["Al", 0.8389, 0.3776, 0.5938], ["Al", 0.8134, 0.478, 0.812], ["O", 0.7482, 0.9436, 0.7121], ["O", 0.1543, 0.3588, 0.8702], ["O", 0.2034, 0.6668, 0.4671], ["O", 0.923, 0.2227, 0.857], ["Al", 0.1007, 0.9424, 0.6374], ["O", 0.3001, 0.5276, 0.5384], ["O", 0.3639, 0.0932, 0.7732], ["O", 0.8796, 0.7665, 0.5599], ["O", 0.2316, 0.1005, 0.9561], ["O", 0.0819, 0.3361, 0.9488], ["O", 0.8406, 0.3906, 0.9793], ["O", 0.743, 0.3418, 0.8091], ["Al", 0.9736, 0.5296, 0.5221], ["O", 0.6434, 0.9086, 0.8045], ["O", 0.3713, 0.3574, 0.6784], ["Al", 0.5661, 0.67, 0.5082], ["P", 0.5817, 0.5768, 0.8247], ["O", 0.635, 0.3172, 0.8853], ["O", 0.6032, 0.1369, 0.5526], ["P", 0.897, 0.8046, 0.8037], ["O", 0.4238, 0.0415, 0.6826], ["O", 0.0757, 0.7362, 0.9569], ["O", 0.4427, 0.5509, 0.7103], ["O", 0.5375, 0.6075, 0.5588], ["O", 0.0705, 0.0128, 0.4785], ["O", 0.5127, 0.0248, 0.4829], ["O", 0.8678, 0.3577, 0.4546], ["Al", 0.8434, 0.221, 0.8044], ["Al", 0.3658, 0.8811, 0.5118], ["O", 0.5657, 0.7676, 0.9469], ["Al", 0.2543, 0.0612, 0.813], ["O", 0.0137, 0.912, 0.6802], ["O", 0.5058, 0.2259, 0.6115], ["P", 0.9027, 0.1442, 0.8967], ["O", 0.5105, 0.4792, 0.8451], ["O", 0.2481, 0.1279, 0.8632], ["Al", 0.0124, 0.3588, 0.8482], ["O", 0.7461, 0.9651, 0.5186], ["Al", 0.1198, 0.242, 0.7692], ["Al", 0.1339, 0.3136, 0.5207], ["Al", 0.6824, 0.8586, 0.925], ["O", 0.7469, 0.506, 0.9165], ["O", 0.2553, 0.2783, 0.7998], ["O", 0.5875, 0.9381, 0.6468], ["Al", 0.3812, 0.3008, 0.6253], ["Al", 0.8326, 0.6334, 0.6487], ["O", 0.7128, 0.718, 0.4936], ["O", 0.9987, 0.3053, 0.7966], ["O", 0.1646, 0.6871, 0.6955], ["O", 0.889, 0.8729, 0.9853], ["O", 0.5407, 0.9584, 0.7386], ["O", 0.4065, 0.9392, 0.9802], ["O", 0.0618, 0.0848, 0.6219], ["Al", 0.1254, 0.6114, 0.6527], ["O", 0.5844, 0.3417, 0.9542], ["Al", 0.3903, 0.989, 0.7324], ["O", 0.4595, 0.3503, 0.746], ["O", 0.8994, 0.7179, 0.8397], ["O", 0.605, 0.5599, 0.7794], ["Al", 0.5087, 0.4047, 0.8999], ["Al", 0.9123, 0.124, 0.6304], ["O", 0.7164, 0.1359, 0.8261], ["Al", 0.6454, 0.6199, 0.9376], ["O", 0.1979, 0.9098, 0.9033], ["O", 0.2505, 0.8973, 0.6485], ["O", 0.8406, 0.2293, 0.9264], ["O", 0.4137, 0.8211, 0.6038], ["O", 0.8001, 0.7864, 0.6503], ["O", 0.407, 0.9048, 0.8481], ["O", 0.8057, 0.3328, 0.7074], ["O", 0.9276, 0.5886, 0.4754], ["O", 0.2466, 0.9086, 0.7366], ["O", 0.5393, 0.3505, 0.5478], ["O", 0.8698, 0.9292, 0.8188], ["O", 0.5146, 0.5374, 0.4866], ["Al", 0.1736, 0.0802, 0.5092], ["O", 0.1589, 0.4615, 0.6489], ["Al", 0.1224, 0.9242, 0.7711], ["Al", 0.7128, 0.8857, 0.6194], ["Al", 0.7341, 0.4423, 0.6802], ["O", 0.0784, 0.625, 0.5463], ["O", 0.2529, 0.5197, 0.9444], ["Al", 0.6669, 0.8699, 0.7525], ["O", 0.3705, 0.3745, 0.9912], ["O", 0.8473, 0.5457, 0.7688], ["O", 0.1019, 0.1745, 0.5453], ["O", 0.7542, 0.7205, 0.9122], ["O", 0.4919, 0.7976, 0.512], ["O", 0.8214, 0.9972, 0.629], ["Al", 0.4259, 0.9124, 0.6492], ["Al", 0.0062, 0.7242, 0.5817], ["O", 0.292, 0.006, 0.5274], ["O", 0.8897, 0.1441, 0.6832], ["O", 0.3754, 0.3723, 0.4555], ["O", 0.1537, 0.2875, 0.7211], ["Al", 0.6263, 0.262, 0.8358], ["O", 0.6414, 0.913, 0.8779], ["Al", 0.2517, 0.8065, 0.6949], ["O", 0.8379, 0.1636, 0.7548], ["O", 0.1031, 0.8392, 0.5964], ["Al", 0.7621, 0.8238, 0.5338], ["O", 0.7991, 0.7716, 0.7714], ["O", 0.6199, 0.7326, 0.7305], ["Al", 0.2355, 0.4917, 0.5903], ["O", 0.0647, 0.4253, 0.4942], ["O", 0.6614, 0.591, 0.9894], ["Al", 0.2586, 0.791, 0.5939], ["O", 0.8902, 0.8518, 0.4584], ["O", 0.2267, 0.6423, 0.6112], ["Al", 0.8627, 0.9117, 0.677], ["Al", 0.6477, 0.0716, 0.5056], ["Al", 0.5455, 0.8527, 0.8406], ["O", 0.8827, 0.462, 0.5549], ["Al", 0.2157, 0.6463, 0.519], ["Al", 0.2065, 0.384, 0.9218], ["Al", 0.7345, 0.3519, 0.9301], ["O", 0.4081, 0.7989, 0.6907], ["O", 0.9836, 0.6444, 0.6309], ["O", 0.7029, 0.188, 0.477], ["O", 0.1233, 0.0848, 0.7802], ["O", 0.2679, 0.7043, 0.8864], ["O", 0.5327, 0.6971, 0.8374], ["O", 0.3568, 0.3474, 0.8985], ["O", 0.2154, 0.2241, 0.4843], ["Al", 0.2048, 0.3386, 0.676], ["O", 0.3348, 0.7342, 0.9585], ["O", 0.3801, 0.4333, 0.5991], ["Al", 0.7389, 0.9877, 0.8422], ["O", 0.2349, 0.2446, 0.6326], ["O", 0.4693, 0.2505, 0.8268], ["O", 0.7016, 0.9799, 0.9564], ["Al", 0.5371, 0.722, 0.5953], ["O", 0.9437, 0.2646, 0.6087], ["Al", 0.296, 0.2794, 0.8535], ["Al", 0.7368, 0.632, 0.7481], ["Al", 0.2746, 0.8445, 0.8595], ["P", 0.5906, 0.2522, 0.5748], ["Al", 0.399, 0.2463, 0.779], ["Al", 0.3598, 0.6212, 0.9218], ["Al", 0.5179, 0.6864, 0.6927], ["Al", 0.4503, 0.48, 0.5494], ["O", 0.5847, 0.4024, 0.6845], ["O", 0.2714, 0.7765, 0.5398], ["O", 0.9156, 0.4794, 0.855], ["O", 0.5701, 0.6685, 0.6438], ["O", 0.8326, 0.0373, 0.8863], ["O", 0.0264, 0.1108, 0.9112], ["Al", 0.1752, 0.0635, 0.9088], ["O", 0.7682, 0.5855, 0.6967], ["Al", 0.6046, 0.0209, 0.6933]]}, "structure_after_r2scan": {"lattice_angstrom": [[11.361, 0.0, 0.0], [0.0, 11.361, 0.0], [0.0, 0.0, 32.679]], "sites_fractional": [["Ge", 0.9784, 0.963, 0.4349], ["Ge", 0.2641, 0.2667, 0.4325], ["Ge", 0.9638, 0.4707, 0.4385], ["Ge", 0.2528, 0.7567, 0.4249], ["Ge", 0.467, 0.9684, 0.4328], ["Ge", 0.7606, 0.2496, 0.433], ["Ge", 0.4719, 0.4742, 0.4347], ["Ge", 0.7751, 0.7447, 0.4399], ["Ge", 0.1177, 0.3777, 0.3937], ["Ge", 0.3681, 0.1173, 0.3913], ["Ge", 0.1127, 0.869, 0.3868], ["Ge", 0.3785, 0.6203, 0.389], ["Ge", 0.621, 0.3676, 0.3933], ["Ge", 0.8732, 0.1123, 0.3922], ["Ge", 0.625, 0.8604, 0.3965], ["Ge", 0.8704, 0.6087, 0.3895], ["Ge", 0.9988, 0.2451, 0.3492], ["Ge", 0.243, 0.9973, 0.3467], ["Ge", 0.9906, 0.7406, 0.346], ["Ge", 0.245, 0.4971, 0.3479], ["Ge", 0.496, 0.2456, 0.3484], ["Ge", 0.7432, 0.993, 0.3491], ["Ge", 0.5038, 0.748, 0.3475], ["Ge", 0.7392, 0.4942, 0.347], ["Ge", 0.125, 0.125, 0.3042], ["Ge", 0.375, 0.375, 0.3042], ["Ge", 0.125, 0.625, 0.3042], ["Ge", 0.375, 0.875, 0.3042], ["Ge", 0.625, 0.125, 0.3042], ["Ge", 0.875, 0.375, 0.3042], ["Ge", 0.625, 0.625, 0.3042], ["Ge", 0.875, 0.875, 0.3042], ["Ge", 0.0, 0.0, 0.2607], ["Ge", 0.25, 0.25, 0.2607], ["Ge", 0.0, 0.5, 0.2607], ["Ge", 0.25, 0.75, 0.2607], ["Ge", 0.5, 0.0, 0.2607], ["Ge", 0.75, 0.25, 0.2607], ["Ge", 0.5, 0.5, 0.2607], ["Ge", 0.75, 0.75, 0.2607], ["Ge", 0.125, 0.375, 0.2173], ["Ge", 0.375, 0.125, 0.2173], ["Ge", 0.125, 0.875, 0.2173], ["Ge", 0.375, 0.625, 0.2173], ["Ge", 0.625, 0.375, 0.2173], ["Ge", 0.875, 0.125, 0.2173], ["Ge", 0.625, 0.875, 0.2173], ["Ge", 0.875, 0.625, 0.2173], ["Ge", 0.0, 0.25, 0.1738], ["Ge", 0.25, 0.0, 0.1738], ["Ge", 0.0, 0.75, 0.1738], ["Ge", 0.25, 0.5, 0.1738], ["Ge", 0.5, 0.25, 0.1738], ["Ge", 0.75, 0.0, 0.1738], ["Ge", 0.5, 0.75, 0.1738], ["Ge", 0.75, 0.5, 0.1738], ["Ge", 0.125, 0.125, 0.1304], ["Ge", 0.375, 0.375, 0.1304], ["Ge", 0.125, 0.625, 0.1304], ["Ge", 0.375, 0.875, 0.1304], ["Ge", 0.625, 0.125, 0.1304], ["Ge", 0.875, 0.375, 0.1304], ["Ge", 0.625, 0.625, 0.1304], ["Ge", 0.875, 0.875, 0.1304], ["Ge", 0.0025, 0.0063, 0.0836], ["Ge", 0.2511, 0.2513, 0.0851], ["Ge", 0.0037, 0.5018, 0.089], ["Ge", 0.2512, 0.7511, 0.0855], ["Ge", 0.5044, 0.0, 0.0862], ["Ge", 0.7586, 0.239, 0.0867], ["Ge", 0.4975, 0.5059, 0.0885], ["Ge", 0.7504, 0.7472, 0.0867], ["Ge", 0.1191, 0.3814, 0.0427], ["Ge", 0.3956, 0.141, 0.0422], ["Ge", 0.1414, 0.8901, 0.0413], ["Ge", 0.3857, 0.6356, 0.0408], ["Ge", 0.635, 0.38, 0.053], ["Ge", 0.8801, 0.1279, 0.0339], ["Ge", 0.621, 0.8656, 0.043], ["Ge", 0.8933, 0.6325, 0.0454], ["Ge", 0.9785, 0.2992, 0.9914], ["Ge", 0.2841, 0.0138, 0.9986], ["Ge", 0.0012, 0.7742, 0.0018], ["Ge", 0.2733, 0.4843, 0.0031], ["Ge", 0.5069, 0.2987, 0.0016], ["Ge", 0.7711, 0.9611, 0.0011], ["Ge", 0.4678, 0.787, 0.9912], ["Ge", 0.7654, 0.4949, 0.0123], ["P", 0.4515, 0.4089, 0.703], ["O", 0.1883, 0.8826, 0.8187], ["O", 0.6561, 0.1487, 0.6992], ["O", 0.493, 0.5381, 0.9205], ["Al", 0.198, 0.7658, 0.934], ["O", 0.3348, 0.8777, 0.4511], ["O", 0.7004, 0.5592, 0.8402], ["O", 0.6869, 0.2908, 0.5896], ["Al", 0.0859, 0.2242, 0.5946], ["O", 0.7826, 0.4713, 0.6309], ["O", 0.1295, 0.3702, 0.5686], ["O", 0.641, 0.8008, 0.5752], ["P", 0.7826, 0.1884, 0.7096], ["Al", 0.8117, 0.5973, 0.8775], ["O", 0.999, 0.8054, 0.7764], ["Al", 0.8212, 0.3706, 0.591], ["Al", 0.8025, 0.4657, 0.81], ["O", 0.7325, 0.9317, 0.7097], ["O", 0.1411, 0.3422, 0.8706], ["O", 0.1836, 0.672, 0.4623], ["O", 0.9125, 0.2087, 0.8568], ["Al", 0.087, 0.9349, 0.635], ["O", 0.2843, 0.5271, 0.5303], ["O", 0.357, 0.0792, 0.7736], ["O", 0.8649, 0.7619, 0.5581], ["O", 0.2261, 0.0863, 0.9552], ["O", 0.0745, 0.3206, 0.9489], ["O", 0.8362, 0.3807, 0.9782], ["O", 0.7375, 0.3276, 0.8074], ["Al", 0.9582, 0.5218, 0.519], ["O", 0.6315, 0.8992, 0.8026], ["O", 0.3535, 0.3549, 0.6742], ["Al", 0.5534, 0.6677, 0.5059], ["P", 0.5687, 0.5674, 0.824], ["O", 0.6282, 0.3072, 0.8835], ["O", 0.5867, 0.1339, 0.5494], ["P", 0.8844, 0.7903, 0.8017], ["O", 0.4102, 0.0303, 0.6811], ["O", 0.0688, 0.7236, 0.9562], ["O", 0.4303, 0.5395, 0.7092], ["O", 0.52, 0.6029, 0.5557], ["O", 0.0618, 0.0108, 0.4758], ["O", 0.5057, 0.0255, 0.4797], ["O", 0.8677, 0.3511, 0.4498], ["Al", 0.8375, 0.2062, 0.8023], ["Al", 0.3489, 0.8753, 0.5091], ["O", 0.5576, 0.7536, 0.9462], ["Al", 0.2675, 0.0235, 0.8163], ["O", 0.997, 0.9052, 0.6767], ["O", 0.4826, 0.2265, 0.6064], ["P", 0.8935, 0.1293, 0.8963], ["O", 0.4968, 0.4716, 0.8446], ["O", 0.2425, 0.1094, 0.863], ["Al", 0.001, 0.3426, 0.8471], ["O", 0.7328, 0.9603, 0.5173], ["Al", 0.1191, 0.2183, 0.7709], ["Al", 0.1199, 0.3103, 0.5177], ["Al", 0.671, 0.8454, 0.9235], ["O", 0.7412, 0.4929, 0.9151], ["O", 0.2493, 0.2715, 0.8001], ["O", 0.571, 0.9267, 0.6446], ["Al", 0.3588, 0.3026, 0.6209], ["Al", 0.8173, 0.6228, 0.6472], ["O", 0.6999, 0.7161, 0.4908], ["O", 0.9923, 0.2839, 0.7957], ["O", 0.1468, 0.6815, 0.6922], ["O", 0.8857, 0.8642, 0.9835], ["O", 0.5254, 0.9443, 0.7365], ["O", 0.4027, 0.9257, 0.9795], ["O", 0.0463, 0.0768, 0.6184], ["Al", 0.1058, 0.594, 0.6524], ["O", 0.5786, 0.3257, 0.9531], ["Al", 0.3759, 0.981, 0.7311], ["O", 0.4416, 0.3343, 0.742], ["O", 0.8882, 0.7008, 0.8367], ["O", 0.5895, 0.5507, 0.7786], ["Al", 0.4996, 0.3897, 0.8986], ["Al", 0.8967, 0.1137, 0.6276], ["O", 0.7117, 0.1218, 0.8245], ["Al", 0.6382, 0.6068, 0.9365], ["O", 0.1942, 0.8944, 0.9031], ["O", 0.2362, 0.8904, 0.647], ["O", 0.8317, 0.214, 0.9261], ["O", 0.3963, 0.8073, 0.6021], ["O", 0.7844, 0.7758, 0.648], ["O", 0.3891, 0.9048, 0.8424], ["O", 0.787, 0.3223, 0.7056], ["O", 0.912, 0.5836, 0.4731], ["O", 0.2352, 0.8967, 0.7358], ["O", 0.5206, 0.3447, 0.5415], ["O", 0.8574, 0.9135, 0.8181], ["O", 0.501, 0.5329, 0.4849], ["Al", 0.1635, 0.0786, 0.5068], ["O", 0.1199, 0.4452, 0.6582], ["Al", 0.1135, 0.9097, 0.7723], ["Al", 0.6966, 0.8752, 0.6174], ["Al", 0.7176, 0.4322, 0.678], ["O", 0.063, 0.6197, 0.5433], ["O", 0.2455, 0.5051, 0.9445], ["Al", 0.6527, 0.8586, 0.7504], ["O", 0.3689, 0.3659, 0.9898], ["O", 0.8318, 0.5333, 0.7665], ["O", 0.0912, 0.1722, 0.5428], ["O", 0.7427, 0.7083, 0.9092], ["O", 0.4752, 0.793, 0.5072], ["O", 0.8045, 0.9872, 0.6263], ["Al", 0.409, 0.9008, 0.6475], ["Al", 0.99, 0.7157, 0.5803], ["O", 0.281, 0.0026, 0.5248], ["O", 0.8728, 0.1365, 0.68], ["O", 0.3687, 0.3684, 0.4521], ["O", 0.1557, 0.2531, 0.7217], ["Al", 0.6222, 0.2474, 0.8344], ["O", 0.6256, 0.9025, 0.8765], ["Al", 0.2366, 0.7976, 0.6932], ["O", 0.8242, 0.1519, 0.7522], ["O", 0.0896, 0.8287, 0.5947], ["Al", 0.7475, 0.8188, 0.532], ["O", 0.7853, 0.7595, 0.7695], ["O", 0.6048, 0.721, 0.7289], ["Al", 0.2208, 0.4918, 0.5799], ["O", 0.055, 0.424, 0.4912], ["O", 0.6598, 0.5805, 0.9877], ["Al", 0.2422, 0.7766, 0.5921], ["O", 0.882, 0.8507, 0.4543], ["O", 0.2063, 0.6255, 0.6091], ["Al", 0.8468, 0.9016, 0.6746], ["Al", 0.6386, 0.0698, 0.5033], ["Al", 0.5313, 0.8466, 0.8381], ["O", 0.8669, 0.4551, 0.5521], ["Al", 0.1952, 0.6466, 0.5135], ["Al", 0.1974, 0.3705, 0.9219], ["Al", 0.7274, 0.3387, 0.9293], ["O", 0.3922, 0.7855, 0.688], ["O", 0.9666, 0.634, 0.6284], ["O", 0.6997, 0.1851, 0.4755], ["O", 0.1247, 0.0643, 0.784], ["O", 0.2667, 0.689, 0.8868], ["O", 0.5206, 0.6899, 0.836], ["O", 0.3464, 0.333, 0.8969], ["O", 0.2048, 0.2223, 0.4818], ["Al", 0.1859, 0.3226, 0.6771], ["O", 0.3283, 0.7195, 0.9592], ["O", 0.3597, 0.4295, 0.5916], ["Al", 0.7285, 0.9746, 0.8413], ["O", 0.2148, 0.2426, 0.6295], ["O", 0.4702, 0.2365, 0.8238], ["O", 0.6959, 0.9653, 0.9546], ["Al", 0.5218, 0.7111, 0.594], ["O", 0.9239, 0.2545, 0.605], ["Al", 0.2784, 0.2638, 0.8536], ["Al", 0.7213, 0.6203, 0.7466], ["Al", 0.2659, 0.8242, 0.8598], ["P", 0.5701, 0.2503, 0.5705], ["Al", 0.3898, 0.2344, 0.7787], ["Al", 0.3545, 0.6062, 0.9232], ["Al", 0.5031, 0.6748, 0.691], ["Al", 0.436, 0.4767, 0.5412], ["O", 0.5684, 0.3911, 0.6813], ["O", 0.2547, 0.7708, 0.5375], ["O", 0.9057, 0.4659, 0.8525], ["O", 0.5557, 0.6567, 0.6419], ["O", 0.8226, 0.0231, 0.8853], ["O", 0.0173, 0.0935, 0.9101], ["Al", 0.1674, 0.0482, 0.9086], ["O", 0.7522, 0.575, 0.6948], ["Al", 0.5871, 0.0092, 0.6914]]}, "definitions": "The barrier for holes is the channel's valence edge less the insulator's, and that for electrons is the insulator's conduction edge less the channel's. By our own rule, the glass's valence edge passes over one filled level for every 20 anions, which in oxides usually puts it 0.2 to 0.7 eV under the highest, and with nitrogen can put it further. Its conduction edge passes over up to as many empty levels that are spread over fewer than ten atoms.", "run_times": ["r²SCAN and HSE06 on the channel's crystal in our DFT code (8 atoms): 44 s on 16 vCPUs (Intel Xeon).", "melt, quench and vibrations of the glass with PET-MAD, 6 runs (125 atoms): 2,635 to 2,903 s each on 4 vCPUs (AMD EPYC).", "r²SCAN relaxation of the glass in our DFT code, 6 runs (125 atoms): 137 to 441 s each on 16 vCPUs (AMD EPYC, Intel Xeon).", "levels of the glass in our DFT code, once with HSE06 and twice with dielectric-dependent PBE0, 6 runs (125 atoms): 183 to 365 s each on 16 vCPUs (AMD EPYC, Intel Xeon).", "melt and quench of the insulator on the channel with PET-MAD, 10 runs (255 atoms): 787 to 2,068 s each on 16 vCPUs (AMD EPYC, Intel Xeon).", "r²SCAN relaxation of the stack in our DFT code, 10 runs (255 atoms): 232 to 495 s each on 16 vCPUs (AMD EPYC, Intel Xeon)."]}